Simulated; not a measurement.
{"material": "amorphous Si₅₀B₄₅Ti₅ oxide", "nominal_atomic_percent": {"B": 16.22, "O": 63.96, "Si": 18.02, "Ti": 1.8}, "how_its_cells_were_made": "The learned potential PET-MAD-S 1.6 cooled 6 melts of about 99 atoms (starting temperature 4200 to 4500 K) at 120 K/ps, with its pressure corrected to DFT's, to 45% of their starting temperature, and then to 300 K in a few ps. VASP, in r²SCAN+rVV10 without spin, then relaxed each glass's atoms and volume at 0 K. Springs kept the hot anions from pairing. So fast a quench leaves more disorder than a real glass has, and the composition may really crystallise or unmix.", "cell": "Number 3 of 6. One cell's values scatter about the glass's.", "atoms_in_the_cell": {"B": 16, "O": 64, "Si": 18, "Ti": 2}, "structure": {"method": "A learned potential's quench, last relaxed in r²SCAN+rVV10 by our DFT code.", "cubic_cell_side_angstrom": 11.117, "positions_angstrom": {"B": [[7.51, 0.31, 6.14], [5.42, 6.45, 0.95], [9.44, 6.0, 7.15], [4.73, 8.28, 7.51], [7.43, 3.09, 5.01], [6.31, 2.27, 6.99], [7.25, 0.76, 0.72], [0.51, 6.72, 6.17], [2.93, 10.19, 1.68], [1.7, 8.1, 4.76], [9.01, 9.12, 8.91], [3.38, 0.77, 6.12], [0.07, 5.25, 4.33], [2.46, 10.79, 3.94], [2.99, 3.1, 6.02], [9.26, 10.86, 10.63]], "O": [[10.96, 10.65, 5.86], [3.37, 4.24, 3.39], [3.33, 10.56, 2.94], [9.73, 6.44, 10.62], [7.16, 3.16, 6.36], [6.41, 0.92, 6.68], [6.12, 0.65, 11.05], [4.76, 2.25, 2.36], [4.5, 6.31, 4.37], [2.17, 9.06, 1.43], [4.99, 5.49, 1.82], [5.48, 7.81, 8.55], [1.82, 10.53, 9.2], [5.39, 9.58, 1.03], [9.02, 5.37, 8.29], [7.11, 1.12, 2.03], [7.56, 9.43, 2.6], [10.97, 0.87, 8.12], [0.36, 4.13, 3.63], [8.5, 3.69, 4.4], [3.37, 11.02, 0.67], [9.75, 4.9, 1.54], [3.47, 4.12, 6.77], [0.68, 4.75, 10.89], [10.92, 1.69, 4.33], [2.81, 6.66, 2.34], [5.09, 5.29, 8.46], [5.35, 8.61, 3.56], [10.71, 6.51, 7.14], [5.17, 8.08, 6.22], [2.82, 3.28, 0.95], [3.02, 8.42, 4.7], [8.53, 0.6, 0.27], [7.09, 3.72, 2.09], [8.62, 9.81, 10.03], [3.56, 8.96, 7.74], [3.26, 3.64, 9.31], [1.68, 3.05, 5.63], [8.57, 6.19, 6.12], [2.11, 2.1, 3.17], [4.49, 10.45, 9.6], [1.2, 1.86, 10.14], [9.6, 10.66, 3.6], [5.42, 2.71, 7.94], [7.13, 6.1, 9.94], [8.73, 0.64, 6.69], [6.37, 7.33, 1.39], [3.44, 0.46, 7.44], [3.79, 2.02, 5.73], [6.53, 2.36, 4.27], [0.87, 5.67, 5.34], [4.84, 6.52, 10.83], [10.62, 11.0, 10.51], [10.06, 5.97, 3.99], [2.85, 11.03, 5.22], [1.1, 7.91, 5.98], [7.66, 6.19, 3.57], [8.83, 8.36, 4.64], [7.4, 10.54, 5.1], [1.13, 10.67, 3.62], [0.45, 6.95, 1.26], [8.6, 7.85, 8.73], [9.74, 9.66, 7.91], [0.97, 7.96, 3.61]], "Si": [[3.3, 2.92, 2.44], [4.35, 3.91, 8.13], [4.85, 10.74, 0.02], [1.01, 2.75, 4.2], [8.64, 6.41, 9.46], [3.92, 5.7, 3.0], [8.32, 9.76, 3.99], [10.91, 0.08, 4.35], [10.1, 11.04, 7.16], [4.54, 7.89, 4.74], [6.17, 8.74, 2.16], [5.64, 6.45, 9.42], [0.63, 0.49, 9.51], [6.34, 2.38, 2.66], [3.29, 10.37, 8.51], [1.59, 7.69, 2.12], [8.75, 6.75, 4.62], [10.74, 5.72, 0.55]], "Ti": [[1.94, 3.45, 10.54], [8.45, 4.68, 2.83]]}}, "density": {"method": "The volume that VASP's r²SCAN+rVV10 gave after the learned potential's quench.", "known_error": "It was 4% from the measured density (root mean square) in 45 oxide glasses and dense films.", "g_per_cm3": 2.17}, "thermal_conductivity": {"method": "Calculated by the harmonic theory of Allen and Feldman, in r²SCAN+rVV10 without spin, by our plane-wave PAW DFT code. That relaxed the cell's atoms again at its volume, to 0.003 eV/Å, and found its force constants by perturbation theory, at 500 eV and Γ. They were interpolated to 4×4×4 wavevectors, with the long-ranged forces of the Born charges. A mode's diffusivity sums its couplings to the others by the heat flux, and we gave that sum's delta function a Gaussian's standard deviation of 1.7 meV, which is four spacings of the lower half of the modes. The modes have Bose–Einstein statistics, and the structure is frozen at every temperature. Anharmonicity, the long free paths of sound waves, any electrons' heat and a film's interfaces are left out.", "known_error": "It usually reads low, and it failed its check on films. For about 55 bulk oxide glasses at room temperature, it gave a median 0.8 of the measured value, and 0.65 to 1.1 for eight in ten. About a quarter of those were measured as diffusivities, which we multiplied by our own heat capacities. For 19 oxide and nitride films the median was 0.8 too, but that range was 0.5 to 1.6, and it predicted the changes between one laboratory's films no better than assuming none. In–Zn and In–Ga–Zn oxides read 0.45 to 0.75, and no oxide of Hf or Zr could be checked. Other temperatures are nearly unchecked, and the cold values can be much lower still, as Si₃N₄'s was at 100 K.", "at_300_k_w_per_m_k": 0.809, "along_x_y_and_z_at_300_k_w_per_m_k": [0.868, 0.707, 0.851], "by_temperature_w_per_m_k": {"100 K": 0.426, "150 K": 0.571, "200 K": 0.673, "250 K": 0.749, "300 K": 0.809, "400 K": 0.895, "500 K": 0.953, "600 K": 0.994}}, "dielectric_response": {"method": "Perturbation theory in r²SCAN+rVV10 by our DFT code, on a shifted 2×2×2 mesh, with the ions' part from the harmonic modes at Γ. One soft mode can dominate that part in a cell.", "known_error": "These weren't themselves checked against measurements. In 356 oxide cells both constants were a median 2% above those of a method in VASP, whose static constant erred by about 25% against measured oxides. That one was 1.6 to 1.8 times too high for five of nine films with much La or Zr, and only 0.4 to 0.6 of the four highest measured constants, those of Nb₂O₅, SrTa₂O₆, LaLuO₃ and a bismuth borate.", "electronic_dielectric_constant": 2.28, "static_dielectric_constant": 4.04, "mean_born_charges_e": {"B": 2.25, "O": -1.63, "Si": 3.38, "Ti": 3.8}}, "run_times": ["r²SCAN+rVV10 relaxation, perturbation theory with a field and Allen–Feldman sums in our DFT code (100 atoms): 373 s on 16 vCPUs (AMD EPYC)."]}